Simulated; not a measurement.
{"formula": "Sc11Pt4In9", "space_group": "Cmmm", "property": "orbital make-up of the electronic states", "method": {"name": "r²SCAN, with Löwdin's projections of the states", "program": "our DFT code", "known_error": "In our tests on 61 crystals, our DFT code and VASP agreed within 0.05 eV on a centre and 1 point on a share nine times in ten, but another choice of orbitals often changes a share by 10 to 60% of itself, and typically moves a centre by 0.1 eV, or by 0.3 for an early metal's d and 0.7 for a metal's p."}, "notes": ["Our DFT code projects the states on free atoms' orbitals, made orthogonal by Löwdin's method, and our own script averages over energy, so counts and shares are approximate.", "A shell's centre is the mean energy of the middle 80% of its filled states, over all its element's atoms, and its marks are the means around their 10% and 90% points. Its count includes its share of the bonds, so a formally empty shell has one too.", "Energies are from the Fermi level, and states are counted down to −12 eV, or −17 for Sc 3d, In 5s and In 5p. A shell may have gaps between its marks, so its centre is a mean and needn't be a level. Weight in a distant band can pull a mark far out, and the centre too.", "Densities of states are of both spins, and are converged to about 5%, except beside narrow peaks and in dips. Those at the Fermi level are averaged over about 0.1 eV, so beside a steep edge they take in its tail.", "The rest of the states lies in shells that aren't named, such as most elements' outer s, or in no orbital, as between the atoms. Most metals' empty p shells aren't projected on, so their neighbours' counts and shares take in part of that weight.", "The d shell of Sc is wide enough to take in part of the neighbours' states, so its weight in the filled states and at the Fermi level can be too high.", "These states are calculated without spin–orbit coupling, which would split In 5p and Pt 5d."], "caution": "The crystal's structure or ground state is in some doubt; see the notes after the results.", "values": {"filled_shells": {"Sc 3d": {"electrons_per_atom": 1.8, "centre_eV": -2.08, "lower_mark_eV": -5.2, "upper_mark_eV": -0.3}, "Pt 5d": {"electrons_per_atom": 8.9, "centre_eV": -3.92, "lower_mark_eV": -4.8, "upper_mark_eV": -2.7}, "In 5s": {"electrons_per_atom": 1.2, "centre_eV": -6.06, "lower_mark_eV": -8.1, "upper_mark_eV": -2.7}, "In 5p": {"electrons_per_atom": 2.5, "centre_eV": -2.69, "lower_mark_eV": -6.2, "upper_mark_eV": -0.7}}, "states_at_the_fermi_level_per_eV_per_atom": 0.4, "mean_states_per_eV_per_atom_in_ranges_from_the_fermi_level": {"−1.5 to 0 eV": 0.52, "−0.3 to 0 eV": 0.48, "0 to 0.3 eV": 0.48, "0 to 1.5 eV": 0.74}, "shares_at_the_fermi_level_percent": {"Sc 3d": 63, "In 5p": 19, "Pt 5d": 5, "In 5s": 2, "the rest": 12}, "states_at_the_fermi_level_per_eV_per_atom_of_its_element": {"Sc 3d": 0.55, "Pt 5d": 0.11, "In 5s": 0.026, "In 5p": 0.2}}, "structure": {"cell": {"a": 14.065, "b": 21.09, "c": 3.392}, "sites": [["Sc", "2a", 0, 0, 0], ["Sc", "4g", 0.3098, 0, 0], ["Sc", "4i", 0, 0.1582, 0], ["Sc", "4i", 0, 0.3726, 0], ["Sc", "8p", 0.2434, 0.1713, 0], ["Pt", "8q", 0.1522, 0.3984, 0.5], ["In", "2c", 0.5, 0, 0.5], ["In", "8q", 0.1068, 0.2598, 0.5], ["In", "8q", 0.1428, 0.0726, 0.5]], "relaxed_in": "r²SCAN", "starting_structure": "a calculated one from the Alexandria database"}, "ground_state": {"method": "r²SCAN", "program": "our DFT code", "energy_above_hull_meV_per_atom": 0, "magnetic_order": "ferromagnetic", "kind_of_order_is_decided_in_this_method": false}, "notes_on_the_results": {"notes": ["Within 1.5 eV of the Fermi level the density of states, per eV and atom and averaged over about 0.1 eV, is highest (1.48) at the upper end of that range. Within 1.5 eV of the Fermi level it is lowest (0.40) at +0.05 eV.", "The remaining notes are on the crystal's structure and ground state.", "The magnetic order is undecided, since the lowest states are too close to rank with confidence. DFT often gives a metal weak moments that the real one lacks, so this one's may not be real."]}, "run_times": {"this_property": ["Our DFT code, r²SCAN single point with density of states (24 atoms, 99 k-points, 684-point k-mesh for the density of states, spin-polarised): 3.3 min on 16 vCPUs (AMD EPYC)."]}}